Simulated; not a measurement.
{"material": "amorphous SiO₂/largely crystalline HfO₂ with an oxide layer of 50% Al and 50% Ho, at 10.9×10¹⁴ cations/cm²", "family": "thinner and thicker dipole layers between amorphous silica and largely crystalline hafnia", "design": {"dopant": "Al", "codopant": "Ho", "share": 50, "cations": 12}, "added_cations_1e14_per_cm2": {"Al": 5.44, "Ho": 5.44}, "method": "Learned potentials made this structure. NEP89 quenched the two films, and PET-MAD relaxed them, and then, with every mass set to 25 u, melted the middle of the stack at 5000 K, held it at 3200 K for 4.5 ps, cooled it to 1400 K in 9 ps and then to 100 K, and relaxed it. r²SCAN in our DFT code at 500 eV (PAW, Γ point, dipole correction) then relaxed it for up to 12 steps, towards 0.12 eV/Å. Atoms tagged 0 stayed where the potentials put them, and those tagged 2 moved as one body. The undoped stacks' and crystalline oxides' values were calculated beforehand in our DFT code, with the same PAW files. A threshold shift is the vacuum step of a blank, which is the same stack with a layer of HfO₂, less this stack's. The learned potential is poor for open 4f shells, so it melted Y in place of Ho, and only the DFT relaxation tells the two apart. There Ho is trivalent, with its 4f electrons held in the core, so their levels are left out of the gap. The blank's layer has as many cations as this one. What HSE06 adds to the blank is taken from a blank with eight. No cell was tested for whether bonds still join the silica to the hafnia.", "check_against_measurements": "At this dose the method failed its check. With La, Al and Y, mean shifts from the blank were 0.37 V off, where predicting no shift gives 0.29, though the three came out in the measured order. From the stack with no layer, which wasn't the check's zero, they were 0.20 V off. The measured values were interpolated or scaled from other doses, and the other elements and quantities are unchecked at this one. Measured with Al alone, in other stacks: +40 mV for each 10¹⁴/cm² (Suarez-Segovia et al., IEEE Electron Device Letters), and +0.12 V for 0.56 nm of its oxide (Zheng et al., IEEE Transactions on Electron Devices, 2022). No measured shift was compared for Ho.", "limits": "There is no silicon channel, gate metal or fixed charge, and the layer was put at the interface by hand. The potentials have no explicit long-range electrostatics. PET-MAD's energies favour large dipoles more than r²SCAN's do, so it probably exaggerates differences between layers. The slab's free faces can set its gap. The melt's height is fixed by an assumed volume for each oxide, which the added thickness mostly repeats.", "note": "This is one small glass. Its step scatters from glass to glass by 0.6 to 1.2 V, depending on the layer, so only the mean of many is a prediction. A state's shares are as our DFT code divides it among the atoms, and another division would give other shares.", "caution": "Some of these results are doubtful; see the notes after them.", "zero_of_the_shifts": "The blank only adds HfO₂ to HfO₂, which should shift nothing, yet its vacuum step lies 0.41 ± 0.05 V from that of the stack with no layer, for an unknown cause. So the zero of these shifts is unsure by about that much, and those from the blank were mostly more negative than the measured ones. This layer's mean shift is negative from the blank and positive from the stack with no layer, so the calculation doesn't show which way it moves a threshold.", "threshold_shift_of_all_cells_V": {"mean": -0.282, "standard_error": 0.087, "cells": 128, "mean_from_the_stack_with_no_layer": 0.128}, "r2SCAN": {"vacuum_step_hafnia_less_silica_eV": -1.658, "slab_gap_eV": 3.983, "highest_filled_state_shares": {"O": 0.95, "Si": 0.0, "Hf": 0.04, "Al": 0.0, "Ho": 0.01}, "lowest_empty_state_shares": {"O": 0.4, "Si": 0.0, "Hf": 0.59, "Al": 0.0, "Ho": 0.01}, "threshold_shift_V": -0.152, "largest_force_left_eV_per_angstrom": 0.082, "dopants": {"Al": {"effective_coordination_number": 3.97, "oxygen_bond_angstrom": 1.76, "share_of_its_oxygens_on_Si": 0.14, "share_of_its_oxygens_on_Hf": 0.76}, "Ho": {"effective_coordination_number": 5.68, "oxygen_bond_angstrom": 2.276, "share_of_its_oxygens_on_Si": 0.41, "share_of_its_oxygens_on_Hf": 0.56}}, "Si_O_Si_bridges": 42, "oxygens_on_one_Si": 12, "O_O_bonds": 0}, "structure_from_the_learned_potentials": {"cell_angstrom": [10.5, 10.5, 30.0], "elements": "O Si Si Si O O O Si O O O Si Si O Si O Si Si Si O Si O O Si O O O Si Si O O O O O Si O O Si O O Si O O O O Si O O Si O O O O Si O Si O O O Si Si O O Si O O O O O O O O Hf O O Hf O O O O Hf O O Hf Hf O Hf O O O Hf O Hf O O O O O Hf O Hf O O O Hf O O Hf O O Hf Hf O O Hf O O O O Hf Hf O O O O Hf O Hf O O Hf O O O Hf O O O Hf O Hf O O Hf Al O Ho O O Ho O O O Al O O O Al O Al Al Ho O Ho O O Al Ho Ho O O O O O", "tags": "111000111110010001101110010110011100010110000011001010110000011100100001212122111212211222111112212121112212111121222211221111222212112222221121111111111111111111111111111111", "positions_angstrom": [[1.927, 5.426, 10.71], [3.138, 4.526, 11.235], [6.387, 7.372, 9.293], [1.159, 3.825, 6.078], [6.919, 7.622, 6.093], [6.469, 1.469, 6.315], [10.112, 3.994, 9.943], [9.369, 2.646, 10.603], [2.01, 0.305, 13.177], [7.718, 0.123, 11.35], [5.469, 8.494, 10.019], [8.874, 3.632, 6.403], [10.361, 4.846, 8.578], [3.178, 8.413, 13.4], [3.841, 4.795, 5.882], [1.033, 4.197, 7.664], [7.846, 0.888, 6.992], [7.206, 1.01, 10.068], [4.676, 9.901, 10.017], [4.77, 3.497, 5.482], [7.398, 6.18, 11.942], [9.938, 1.273, 9.96], [9.771, 0.257, 12.961], [8.081, 8.376, 6.977], [1.217, 0.791, 8.314], [8.821, 5.462, 12.139], [1.856, 8.238, 7.495], [1.817, 7.715, 14.007], [0.396, 0.038, 9.508], [8.982, 2.022, 6.696], [10.392, 9.069, 8.947], [2.374, 3.438, 12.256], [6.509, 5.158, 12.937], [7.342, 7.62, 12.592], [2.26, 1.358, 7.212], [3.602, 4.779, 7.481], [3.718, 9.927, 8.705], [8.134, 0.385, 12.926], [2.317, 4.683, 5.289], [7.75, 2.54, 10.36], [3.452, 9.956, 12.959], [7.567, 8.204, 8.537], [1.594, 2.268, 6.063], [10.159, 4.002, 5.452], [4.715, 6.122, 5.56], [6.066, 3.047, 6.366], [4.123, 5.383, 12.198], [5.613, 0.731, 9.974], [0.318, 7.854, 7.971], [0.245, 6.421, 8.744], [0.984, 10.06, 10.965], [8.157, 9.908, 6.436], [4.796, 3.444, 13.946], [4.162, 3.597, 8.423], [9.731, 2.901, 12.135], [4.948, 5.008, 13.556], [7.372, 3.883, 5.841], [3.384, 2.216, 8.024], [7.768, 0.681, 8.578], [3.17, 9.232, 7.329], [5.41, 7.195, 6.57], [4.005, 3.871, 10.002], [6.904, 6.292, 10.386], [0.644, 10.065, 12.553], [5.585, 6.609, 8.085], [2.811, 0.039, 6.435], [3.864, 9.998, 11.414], [9.612, 7.793, 6.85], [8.996, 4.578, 7.726], [4.389, 8.449, 6.638], [5.712, 3.369, 7.938], [5.7, 8.44, 14.946], [4.321, 0.11, 24.282], [4.429, 8.37, 20.175], [5.794, 0.111, 22.897], [1.986, 0.16, 20.404], [3.029, 8.867, 24.654], [8.314, 7.109, 22.703], [7.262, 1.766, 21.142], [6.756, 8.825, 21.102], [2.817, 7.093, 20.262], [8.317, 3.61, 22.704], [9.368, 1.173, 17.162], [4.322, 3.61, 24.285], [6.906, 5.363, 23.189], [5.997, 7.292, 18.009], [2.873, 3.419, 17.346], [5.789, 7.111, 22.895], [0.222, 1.86, 24.705], [0.222, 8.862, 24.708], [5.807, 10.38, 15.368], [9.652, 2.343, 20.461], [0.768, 3.643, 20.135], [0.691, 7.141, 19.483], [4.479, 5.773, 20.377], [3.068, 0.111, 22.696], [5.469, 8.859, 24.71], [1.912, 8.811, 21.09], [9.574, 3.61, 24.285], [4.368, 9.72, 16.622], [1.655, 5.365, 23.183], [1.72, 2.008, 21.115], [10.134, 4.078, 14.741], [0.735, 3.407, 18.145], [1.659, 1.862, 23.182], [0.538, 7.114, 22.892], [6.952, 5.321, 21.041], [6.909, 1.86, 23.19], [3.418, 0.32, 19.084], [1.892, 5.245, 21.085], [7.863, 7.877, 17.317], [9.546, 7.127, 20.672], [5.794, 3.611, 22.898], [9.554, 9.025, 21.004], [1.658, 8.863, 23.181], [0.543, 0.112, 22.892], [0.22, 5.362, 24.708], [5.467, 5.362, 24.711], [2.058, 7.704, 15.617], [3.981, 3.842, 20.868], [9.571, 7.111, 24.285], [8.32, 0.104, 22.704], [4.782, 2.129, 20.681], [8.149, 7.136, 19.296], [0.231, 5.884, 16.707], [8.899, 0.387, 20.673], [3.066, 3.613, 22.701], [9.576, 0.108, 24.284], [8.28, 5.363, 24.658], [8.282, 1.863, 24.66], [1.014, 7.557, 17.49], [3.026, 5.367, 24.654], [1.319, 6.168, 13.764], [2.8, 3.627, 19.354], [6.907, 8.861, 23.188], [3.062, 7.12, 22.699], [0.541, 3.613, 22.892], [3.03, 1.864, 24.654], [4.318, 7.113, 24.283], [5.47, 1.86, 24.711], [6.074, 7.131, 20.091], [7.561, 0.169, 19.186], [8.28, 8.86, 24.661], [8.021, 3.634, 20.47], [3.08, 0.096, 17.348], [9.666, 4.919, 20.405], [2.997, 2.43, 14.11], [7.599, 3.425, 18.473], [1.532, 9.771, 17.332], [4.374, 7.37, 16.368], [2.873, 7.077, 18.178], [2.263, 4.136, 15.575], [0.643, 8.603, 13.286], [6.393, 3.303, 17.066], [4.397, 0.382, 13.906], [4.651, 5.953, 14.795], [7.29, 9.679, 16.731], [7.705, 0.692, 17.525], [9.75, 8.735, 17.564], [0.903, 5.195, 15.22], [10.435, 10.378, 17.756], [5.501, 0.085, 20.36], [4.776, 3.862, 17.347], [9.441, 3.634, 16.914], [6.354, 1.519, 16.742], [0.237, 0.248, 19.462], [7.266, 8.066, 14.235], [0.416, 4.82, 12.079], [8.147, 3.737, 13.723], [7.534, 3.863, 15.856], [7.53, 1.729, 13.524], [8.056, 7.176, 15.524], [2.918, 1.639, 16.496], [7.53, 9.824, 14.012]]}, "structure_after_r2SCAN": {"cell_angstrom": [10.5, 10.5, 30.0], "elements": "O Si Si Si O O O Si O O O Si Si O Si O Si Si Si O Si O O Si O O O Si Si O O O O O Si O O Si O O Si O O O O Si O O Si O O O O Si O Si O O O Si Si O O Si O O O O O O O O Hf O O Hf O O O O Hf O O Hf Hf O Hf O O O Hf O Hf O O O O O Hf O Hf O O O Hf O O Hf O O Hf Hf O O Hf O O O O Hf Hf O O O O Hf O Hf O O Hf O O O Hf O O O Hf O Hf O O Hf Al O Ho O O Ho O O O Al O O O Al O Al Al Ho O Ho O O Al Ho Ho O O O O O", "tags": "111000111110010001101110010110011100010110000011001010110000011100100001212122111212211222111112212121112212111121222211221111222212112222221121111111111111111111111111111111", "positions_angstrom": [[1.962, 5.468, 10.684], [3.185, 4.587, 11.2], [6.387, 7.376, 9.276], [1.159, 3.825, 6.078], [6.919, 7.622, 6.093], [6.469, 1.469, 6.315], [10.164, 3.991, 9.937], [9.395, 2.658, 10.563], [2.122, 0.402, 13.128], [7.802, 0.21, 11.318], [5.495, 8.512, 10.018], [8.874, 3.632, 6.403], [10.361, 4.846, 8.578], [3.306, 8.502, 13.238], [3.841, 4.795, 5.882], [1.033, 4.197, 7.664], [7.846, 0.888, 6.992], [7.23, 1.063, 10.047], [4.716, 9.928, 9.97], [4.77, 3.497, 5.482], [7.494, 6.189, 11.824], [9.938, 1.278, 9.931], [9.908, 0.406, 12.922], [8.081, 8.376, 6.977], [1.217, 0.791, 8.314], [8.913, 5.47, 12.013], [1.856, 8.238, 7.495], [1.963, 7.8, 13.853], [0.4, 0.04, 9.492], [8.982, 2.022, 6.696], [10.392, 9.069, 8.947], [2.433, 3.491, 12.209], [6.616, 5.185, 12.832], [7.452, 7.648, 12.423], [2.26, 1.358, 7.212], [3.602, 4.779, 7.481], [3.718, 9.927, 8.705], [8.275, 0.471, 12.864], [2.317, 4.683, 5.289], [7.773, 2.598, 10.319], [3.558, 10.06, 12.867], [7.567, 8.204, 8.537], [1.594, 2.268, 6.063], [10.159, 4.002, 5.452], [4.715, 6.122, 5.56], [6.066, 3.047, 6.366], [4.192, 5.441, 12.142], [5.649, 0.76, 9.949], [0.318, 7.854, 7.971], [0.245, 6.421, 8.744], [1.044, 10.107, 10.93], [8.157, 9.908, 6.436], [4.934, 3.515, 13.86], [4.162, 3.597, 8.423], [9.749, 2.898, 12.098], [5.064, 5.079, 13.471], [7.372, 3.883, 5.841], [3.384, 2.216, 8.024], [7.768, 0.681, 8.578], [3.17, 9.232, 7.329], [5.41, 7.195, 6.57], [4.039, 3.888, 9.993], [6.93, 6.256, 10.302], [0.754, 10.168, 12.518], [5.585, 6.609, 8.085], [2.811, 0.039, 6.435], [3.873, 10.106, 11.318], [9.612, 7.793, 6.85], [8.996, 4.578, 7.726], [4.389, 8.449, 6.638], [5.712, 3.369, 7.938], [5.878, 8.579, 14.742], [4.645, 0.426, 23.988], [4.732, 8.682, 19.9], [6.118, 0.428, 22.603], [2.219, 0.46, 20.106], [3.353, 9.184, 24.36], [8.638, 7.426, 22.408], [7.547, 2.053, 20.854], [7.069, 9.165, 20.823], [3.106, 7.402, 20.003], [8.641, 3.927, 22.41], [9.604, 1.37, 16.861], [4.645, 3.927, 23.99], [7.229, 5.68, 22.894], [6.252, 7.511, 17.772], [3.107, 3.593, 17.102], [6.112, 7.428, 22.6], [0.546, 2.176, 24.411], [0.546, 9.178, 24.413], [6.071, 10.545, 15.118], [9.948, 2.622, 20.208], [1.047, 3.937, 19.853], [0.971, 7.428, 19.265], [4.778, 6.086, 20.121], [3.392, 0.428, 22.402], [5.793, 9.176, 24.416], [2.214, 9.125, 20.806], [9.897, 3.927, 23.991], [4.637, 9.89, 16.409], [1.979, 5.681, 22.889], [2.045, 2.32, 20.814], [10.291, 4.226, 14.527], [0.988, 3.534, 17.886], [1.982, 2.179, 22.887], [0.861, 7.43, 22.598], [7.262, 5.614, 20.759], [7.232, 2.177, 22.896], [3.675, 0.592, 18.828], [2.177, 5.562, 20.812], [8.115, 8.064, 17.076], [9.826, 7.43, 20.433], [6.117, 3.928, 22.604], [9.874, 9.33, 20.731], [1.982, 9.18, 22.886], [0.866, 0.429, 22.597], [0.544, 5.678, 24.413], [5.791, 5.678, 24.416], [2.282, 7.777, 15.442], [4.266, 4.158, 20.554], [9.895, 7.428, 23.99], [8.643, 0.421, 22.41], [5.102, 2.476, 20.313], [8.429, 7.44, 19.064], [0.435, 6.029, 16.543], [9.171, 0.673, 20.37], [3.39, 3.93, 22.406], [9.9, 0.425, 23.99], [8.604, 5.68, 24.364], [8.606, 2.18, 24.365], [1.242, 7.739, 17.268], [3.35, 5.683, 24.36], [1.449, 6.275, 13.577], [3.043, 4.019, 19.064], [7.231, 9.178, 22.894], [3.386, 7.437, 22.404], [0.865, 3.93, 22.598], [3.354, 2.18, 24.359], [4.642, 7.429, 23.989], [5.794, 2.177, 24.416], [6.354, 7.438, 19.837], [7.812, 0.431, 18.917], [8.604, 9.177, 24.366], [8.314, 3.923, 20.198], [3.351, 0.27, 17.108], [9.949, 5.204, 20.078], [3.149, 2.491, 13.993], [7.87, 3.649, 18.224], [1.797, 9.956, 17.065], [4.605, 7.563, 16.191], [3.131, 7.34, 17.95], [2.43, 4.264, 15.354], [0.748, 8.72, 13.26], [6.611, 3.47, 16.864], [4.543, 0.494, 13.748], [4.833, 6.061, 14.693], [7.532, 9.853, 16.496], [7.947, 0.877, 17.247], [10.007, 8.942, 17.274], [1.069, 5.33, 15.046], [10.698, 10.581, 17.448], [5.788, 0.397, 20.096], [5.008, 4.041, 17.15], [9.664, 3.777, 16.7], [6.566, 1.693, 16.533], [0.492, 0.527, 19.139], [7.413, 8.102, 14.059], [0.484, 4.806, 12.057], [8.226, 3.775, 13.588], [7.746, 4.013, 15.656], [7.558, 1.726, 13.564], [8.253, 7.255, 15.332], [3.153, 1.804, 16.261], [7.758, 9.826, 13.868]]}, "notes_on_the_results": {"known_limit": "Where our DFT code holds a lanthanide's 4f shell in the core, it uses pslibrary's PAW files with an added f projector. That projector was set by agreement with VASP, so a repeat in VASP isn't wholly independent. "}, "run_times": ["melt and quench of 2 cells with the learned potential PET-MAD, 64 runs (174 atoms): 2,247 to 5,195 s each on 4 vCPUs (AMD EPYC, Intel Xeon).", "r²SCAN relaxation in our DFT code, 128 runs (174 atoms): 154 to 872 s each on 16 vCPUs (AMD EPYC, Intel Xeon).", "HSE06 single point in our DFT code, 4 runs (174 atoms): 819 to 1,365 s each on 16 vCPUs (AMD EPYC, Intel Xeon)."]}